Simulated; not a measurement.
{"formula": "YCuSe2", "space_group": "C2/m", "property": "point defect", "of": {"defect": "N on Se's site", "site": ["Se", "4i", 0.3805, 0, 0.7058]}, "method": {"name": "HSE06 supercell at one k-point, with the atoms held where r²SCAN left them after a search in PBEsol, and corrected for its size", "program": "VASP 6.6.1, with our DFT code for the band gap and the permittivities, and pydefect 0.10.1 for the correction"}, "notes": ["Only the nearest neighbours are listed, so longer bonds may be left out.", "A shallow level's depth isn't the hybrid's own, since the model takes its mass and permittivity from the study in r²SCAN.", "The remaining notes are on the crystal's structure and ground state.", "r²SCAN puts Cu's and Ag's filled d levels too high, so such a compound's gap is typically 0.6 to 1.1 eV too narrow, and can close."], "caution": "Some of these results are doubtful; see the notes after them.", "values": {"host_band_gap_eV": 1.97, "stable_charges": [0, -1], "transition_levels": [{"charges": "0/-1", "above_valence_band_eV": 0.04, "below_conduction_band_eV": 1.93, "kind": "shallow acceptor"}]}, "structure": {"cell": {"a": 14.556, "b": 4.07, "c": 7.088, "beta": 117.98}, "sites": [["Y", "4i", 0.2496, 0, 0.255], ["Cu", "4i", 0.0642, 0, 0.4056], ["Se", "4i", 0.1267, 0, 0.7954], ["Se", "4i", 0.3805, 0, 0.7058]], "relaxed_in": "r²SCAN", "starting_structure": "a guess, made by putting other elements into another crystal's structure, and relaxing or resizing it with learned potentials"}, "ground_state": {"method": "r²SCAN", "program": "our DFT code", "energy_above_hull_meV_per_atom": 3, "magnetic_order": "none"}, "notes_on_the_results": {"notes": ["Charges from +1 to −1 were calculated, in a supercell of 48 atoms whose images lie 9.6 Å apart. There, at one mean-value k-point, away from Γ, VASP relaxed ten defect structures with PBEsol, and then, with r²SCAN, the best at each charge that the defect held. A relaxation stops, often at its first step in the second functional, once it is predicted to gain under 4 meV more in the first or 8 meV in the second, and that gain is counted. One that runs out of steps may have up to 50 meV left. The size correction (after Kumagai and Oba) uses a static permittivity of 11.2 to 15.9 by axis. Of two sites it is on the one that is lowest at a charge of −1, by 0.18 eV in PBEsol. Its other charges were started only there, and on another site its levels may differ.", "VASP then ran HSE06 on two of the defect's structures and on the perfect cell, with the atoms held. Those are the states that were stable in r²SCAN or might become so, and the hybrid hasn't tested any other charge. The valence-band top is the perfect cell's highest level, moved by r²SCAN's step from its k-point to the true top, and the gap of 2.0 eV is HSE06's by our DFT code.", "As the Fermi level rises through the gap, the defect's charge goes from 0 to −1. (0/−1) is shallow: no deeper state of its hole was found, and a hydrogen-like model with a calculated band mass of 0.57 free-electron masses binds it by roughly 0.039 eV. No positive state was found to be stable in the gap.", "Counting from the valence-band top, the study from r²SCAN's energies, in the same gap, has (0/−1) shallow, about 0.039 eV from the valence-band top by a hydrogen-like model.", "At a charge of −1, it has 2 Cu at 2.02 Å and 3 Y at 2.30 to 2.35 Å, where Se had 2 Cu at 2.45 Å and 3 Y at 2.85 to 2.88 Å, and lies 0.6 Å off the site, and 2 Cu atoms have moved 0.7 to 0.8 Å towards the defect's site.", "In HSE06 some of the charge is in a band at a charge of 0, so that state is left out.", "These further numbers aren't settled. A state at a charge of 0 isn't counted, since some of the charge is in a band. If it is counted, then by HSE06's own states, at 0 and −1, (0/−1) lies 0.02 eV inside the valence band. The energy of so spread a hole depends on the cell. At its one k-point, the perfect crystal's highest filled level lies 0.22 eV below the valence-band top, and the hole gains up to 0.12 eV by exchange with itself."], "on_the_method": {"known_error": "Only two deep acceptors' levels were checked, which were 0.06 and 0.13 eV deeper than measured."}}, "run_times": {"this_property": ["Our DFT code, r²SCAN single point (8 atoms, 48 k-points): 8 s on 4 vCPUs (Intel Xeon).", "Our DFT code, HSE06 single point with band energies (8 atoms, 108 k-points, bands at 2 k-points): 66 s on 16 vCPUs (AMD EPYC).", "Our DFT code, r²SCAN single point with band energies (8 atoms, 108 k-points, bands at 4 k-points): 11 s on 4 vCPUs (Intel Xeon).", "Our DFT code, r²SCAN DFPT Γ-point phonons, permittivity and Born charges with their ground state (8 atoms, 135 k-points, further k-points of its own for the field's response): 59 s on 16 vCPUs (AMD EPYC).", "pydefect, finite-size charge corrections, 10 runs: 2 to 3 s each on 4 vCPUs, summing to 22 s.", "Its runs, timed or not, include those on the perfect crystal, and the semilocal search for the defect's structures."]}}